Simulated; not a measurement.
{"step": "CH3CH2CH2C* → CH3CH2CHC* + H*", "face": "Ru(10-11)", "about": "Part of a network of reactions for the thermal atomic layer deposition of Ru on itself. The slab was cut from the crystal at rev-vdW-DF2's lattice (a = 2.711, c = 4.276 Å), and is 6.5 Å thick, with its lowest 50% of atoms held. In rev-vdW-DF2 its surface energy is 10% above that of the lowest face that was tried, (0001). In rev-vdW-DF2's tests of this slab with Cl, CO and an adatom, a finer k-mesh than the energies' moved an energy of adsorption by up to 0.02 eV (1.0%), a wider cell (where the site was the same) by 0.008 eV (0.4%), and more held layers by 0.09 eV (4.8%), where the percentages are of those energies' mean size.", "method": "Plane-wave PAW DFT in our DFT code. rev-vdW-DF2 made the structures and vibrations, from starts that learned potentials proposed, and r²SCAN+rVV10, optB88-vdW and RPBE are single points on those structures. optB88-vdW is close kin to rev-vdW-DF2, so their agreement shows little, and RPBE has no dispersion, so it binds large fragments too weakly. A star marks what is adsorbed. Each fragment is alone in its cell on a clean face, where a film that grows is crowded and rough. Energies are electronic, with no zero-point energy unless they say so. The slab is Ru56, with its lowest 28 atoms held, in a cell of 0.93 nm² by 25 Å, with a dipole correction. Its k-mesh is 2×2 shifted for structures and 3×3 for energies, which are extrapolated from a Gaussian smearing of 0.2 eV. Each energy had a search for lower electronic states. rev-vdW-DF2's also tested for a magnet, and the other methods have spin only where it found one. Wavenumbers are with the slab held still, so by the reduced mass the stretch of a bond to one of its atoms is too low, by up to about half where that atom is much the lighter. Reactants and products are each at their lowest found, and apart, from runs that aren't among those timed here. Atoms count as bonded within 1.22 times the sum of their covalent radii plus 0.1 Å, and hollows of different stacking aren't told apart.", "search": "The learned potential PET-MAD began 18 scans and 40 guesses with the bonds half made, and refined the lowest, which it also tried at 24 other places. Another learned potential climbed from 32 copies of the lowest tops. DFT tried 4 of the lowest paths, and a lower one may exist. Moves between sites and conformers are taken to be faster than the step. One calculator jumped between all these structures, which is the likely cause of any warning on its trajectory's energy.", "known_errors": ["Against 15 barriers of small molecules on Ru, Rh, Ir and NiAl, derived from measurements (three are those of functionals that match molecular beams, one of them RPBE), the mean absolute error was 0.41 eV (46% of the mean size) in rev-vdW-DF2, 0.50 (55%) in r²SCAN+rVV10, 0.35 (39%) in optB88-vdW and 0.16 (18%) in RPBE. On average rev-vdW-DF2 put the 7 from the gas 0.56 eV (77%) too low, the 5 splittings on the surface 0.29 eV (31%) too low and the 3 recombinations 0.28 eV (22%) too high. In rev-vdW-DF2, 29 differences between them of over 0.2 eV (0.87 on average) were 58% off, and 86% had the right sign. So rev-vdW-DF2 missed our pass mark (0.2 eV and 25%, with differences under 50% off and 85% right in sign). RPBE met it. Trends between faces are barely tested. No measured case had a halogen, a precursor or a large ligand, or was on Mo or a silicide.", "A random 162 steps were searched again on PET-MAD alone, about three times as hard and from another seed. In rev-vdW-DF2 its top was over 0.1 eV lower (about 14% of a typical barrier) in 24, and that much higher in 11. Only 10 of the lower ones were converged saddles that lead to the products, and those were at most 0.5 eV lower.", "As a test of the program alone, VASP made r²SCAN+rVV10 single points on the same structures for 1099 steps of smaller fragments without spin. Its barriers differed from our DFT code's by a mean 0.004 eV (0.6% of their mean size), and by at most 0.03."], "outcome": "The top is a saddle that was converged on DFT's forces, with a negative curvature along its mode. DFT relaxations from its two sides gave the structures before and after it. Those could stop at 0.05 eV/Å, so either may be a shelf and no true minimum.", "top_above_the_reactants_eV": {"rev-vdW-DF2": 0.51, "r²SCAN+rVV10": 0.53, "optB88-vdW": 0.58, "RPBE": 0.55, "range": "0.07 eV, 13% of their mean size (0.07 eV without RPBE)"}, "reaction_energy_eV": {"rev-vdW-DF2": -0.06, "r²SCAN+rVV10": -0.1, "optB88-vdW": 0.0, "RPBE": 0.02, "range": "0.12 eV, of values near zero (0.10 eV without RPBE)", "signs": "too near zero to tell"}, "rates": {"about": "By transition-state theory, at kT/h over the highest in free energy of the top and the two sides, with no tunnelling, diffusion or count of equivalent paths. Where two fragments meet, a constant is per site, and is to be multiplied by both coverages. The adsorbate's atoms vibrate harmonically on a rigid slab, with imaginary modes and those under 50 cm⁻¹ raised to that, which understates the entropy of what is loosely bound.", "°C": [200, 300, 400], "forward": {"rev-vdW-DF2_zero_point_change_to_the_top_eV": -0.13, "rev-vdW-DF2_prefactor_over_the_top_at_300_°C_per_s": "8.7e+12", "log10_rate_constant_per_s": {"rev-vdW-DF2": [8.8, 9.6, 10.1], "r²SCAN+rVV10": [8.6, 9.4, 10.0], "optB88-vdW": [8.1, 9.0, 9.7], "RPBE": [8.4, 9.3, 9.9], "range": [0.7, 0.6, 0.4], "range_without_RPBE": [0.7, 0.6, 0.4]}}, "backward": {"rev-vdW-DF2_zero_point_change_to_the_top_eV": 0.01, "rev-vdW-DF2_prefactor_over_the_top_at_300_°C_per_s": "9.8e+12", "log10_rate_constant_per_s": {"rev-vdW-DF2": [6.6, 7.8, 8.6], "r²SCAN+rVV10": [6.1, 7.3, 8.2], "optB88-vdW": [6.7, 7.8, 8.6], "RPBE": [7.2, 8.2, 9.0], "range": [1.1, 0.9, 0.8], "range_without_RPBE": [0.6, 0.5, 0.4]}}}, "in_rev-vdW-DF2": {"apart": {"CH3CH2CH2C*": "C to 4 Ru", "CH3CH2CHC*": "C to 4 Ru; C to 1 Ru", "H*": "H to 3 Ru"}, "along_the_path": {"before": {"eV_against_the_top_on_the_structures_mesh": -0.46, "parting_C2–H3_Å": 1.11, "bonded": "C to 4 Ru"}, "top": {"eV_against_the_top_on_the_structures_mesh": 0.0, "parting_C2–H3_Å": 1.67, "bonded": "C to 4 Ru; C to 1 Ru; H to 1 Ru"}, "after": {"eV_against_the_top_on_the_structures_mesh": -0.59, "parting_C2–H3_Å": 2.96, "bonded": "C to 4 Ru; C to 1 Ru; H to 3 Ru"}}, "at_the_top": {"bonds_to_the_slab_Å": {"C1–Ru(s)": [2.1, 2.12, 2.15, 2.23], "C2–Ru(s)": [2.31], "H3–Ru(s)": [1.67]}, "own_bonds_Å": {"C1–C2": 1.45, "C2–C5": 1.52, "C5–C8": 1.52}, "bader_charge_e": -0.56, "bader_charges_e": {"C1": -0.57, "C2": -0.05, "C5": 0.05, "C8": 0.03}, "work_function_eV": {"clean": 5.2, "with_it": 4.53}, "d_band_centre_of_the_bonded_atoms_when_clean_eV": -1.38, "largest_move_of_a_slab_atom_Å": 0.12, "wavenumbers_cm-1": "763i 57 68 116 197 227 264 350 362 481 523 566 761 857 987 1019 1057 1079 1163 1227 1268 1328 1359 1398 1439 1440 1850 2877 2920 2924 2959 2984 3015", "structure_Å": "C1 0.00 0.00 0.90; C2 -0.48 -0.63 2.11; H3 -1.68 -1.72 1.71; H4 -1.22 -0.07 2.69; C5 0.43 -1.49 2.97; H6 1.24 -1.90 2.34; H7 0.91 -0.80 3.69; C8 -0.28 -2.62 3.71; H9 0.41 -3.14 4.39; H10 -0.68 -3.36 3.00; H11 -1.12 -2.24 4.31; Ru(s) 1.31 1.29 -0.21; Ru(s) 1.33 -1.36 -0.26; Ru(s) -1.34 1.38 0.02; Ru(s) -1.32 -1.43 0.11"}}, "run_times": ["a search for a fragment's poses with the learned potential PET-MAD (67 atoms): 528 s on 16 vCPUs (Intel Xeon).", "a search for a step's saddles with the learned potential PET-MAD (67 atoms): 723 s on 16 vCPUs (Intel Xeon).", "rev-vdW-DF2 search for a saddle and its ends in our DFT code, with the learned potential PET-MAD choosing the steps, 2 runs (67 atoms): 322 to 752 s each on 16 vCPUs (AMD EPYC, Intel Xeon).", "rev-vdW-DF2 relaxation of a slab in our DFT code (56 atoms): 27 s on 16 vCPUs (AMD EPYC).", "rev-vdW-DF2 single point on a slab in our DFT code, with a search for lower electronic states, 3 runs (56 to 67 atoms): 19 to 386 s each on 16 vCPUs (AMD EPYC).", "r²SCAN+rVV10 single point on a slab in our DFT code, with a search for lower electronic states, 2 runs (56 to 67 atoms): 107 to 217 s each on 16 vCPUs (AMD EPYC, Intel Xeon).", "optB88-vdW single point on a slab in our DFT code, with a search for lower electronic states, 2 runs (56 to 67 atoms): 68 to 120 s each on 16 vCPUs (Intel Xeon).", "RPBE single point on a slab in our DFT code, with a search for lower electronic states, 2 runs (56 to 67 atoms): 29 to 31 s each on 16 vCPUs (AMD EPYC).", "searches for saddles and their ends with a learned potential, and not DFT (67 atoms): 23 s on one shared H100.", "rev-vdW-DF2 force constants of an adsorbate by finite differences in our DFT code, 2 runs (67 atoms): 381 to 395 s each on 16 vCPUs (AMD EPYC)."]}